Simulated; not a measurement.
{"material": "amorphous SiO₂/largely crystalline HfO₂ with an oxide layer of 50% Li and 50% U", "family": "dipole layers between amorphous silica and largely crystalline hafnia", "design": {"dopant": "Li", "codopant": "U", "share": 50}, "added_cations_1e14_per_cm2": {"Li": 3.63, "U": 3.63}, "method": "Learned potentials made this structure. NEP89 quenched the two films, and PET-MAD relaxed them, and then, with every mass set to 25 u, melted the middle of the stack at 5000 K, held it at 3200 K for 4.5 ps, cooled it to 1400 K in 9 ps and then to 100 K, and relaxed it. r²SCAN at 500 eV (PAW, Γ point, dipole correction) then relaxed it for up to 12 steps, towards 0.12 eV/Å. Atoms tagged 0 stayed where the potentials put them, and those tagged 2 moved as one body. The undoped stacks' and crystalline oxides' values were calculated beforehand in the DFT code, with the same PAW files. A threshold shift is the vacuum step of a blank, which is the same stack with a layer of HfO₂, less this stack's.", "check_against_measurements": "This method missed its check: for six elements, differences between mean shifts were 0.32 V off, where 0.25 was allowed and predicting no change gives 0.44. That supports a large change's direction, and not its size. The other quantities are unchecked. No measured shift was compared for Li. No measured shift was compared for U.", "limits": "There is no silicon channel, gate metal or fixed charge, and the layer was put at the interface by hand. The potentials have no explicit long-range electrostatics. PET-MAD's energies favour large dipoles more than r²SCAN's do, so it probably exaggerates differences between layers. The slab's free faces can set its gap. The melt's height is fixed by an assumed volume for each oxide, which the added thickness mostly repeats.", "note": "This is one small glass. Its step scatters from glass to glass by 0.6 to 1.2 V, depending on the layer, so only the mean of many is a prediction. A state's shares are as the DFT code divides it among the atoms, and another division would give other shares.", "zero_of_the_shifts": "The blank only adds HfO₂ to HfO₂, which should shift nothing, yet its vacuum step lies 0.26 ± 0.05 V from that of the stack with no layer, for an unknown cause. So the zero of these shifts is unsure by about that much, and those from the blank were mostly more negative than the measured ones.", "threshold_shift_of_all_cells_V": {"mean": -0.603, "standard_error": 0.077, "cells": 122, "mean_from_the_stack_with_no_layer": -0.338}, "r2SCAN": {"vacuum_step_hafnia_less_silica_eV": -2.649, "slab_gap_eV": 0.72, "highest_filled_state_shares": {"O": 0.95, "Si": 0.05, "Hf": 0.0, "Li": 0.0, "U": 0.0}, "lowest_empty_state_shares": {"O": 0.1, "Si": 0.0, "Hf": 0.01, "Li": 0.0, "U": 0.89}, "threshold_shift_V": 1.284, "largest_force_left_eV_per_angstrom": 0.196, "dopants": {"Li": {"effective_coordination_number": 2.84, "oxygen_bond_angstrom": 1.954, "share_of_its_oxygens_on_Si": 0.0, "share_of_its_oxygens_on_Hf": 0.55}, "U": {"effective_coordination_number": 4.93, "oxygen_bond_angstrom": 2.041, "share_of_its_oxygens_on_Si": 0.29, "share_of_its_oxygens_on_Hf": 0.48}}, "Si_O_Si_bridges": 42, "oxygens_on_one_Si": 13, "O_O_bonds": 0}, "structure_from_the_learned_potentials": {"cell_angstrom": [10.5, 10.5, 29.0], "elements": "O O O O O Si Si O Si Si Si Si O O O O O O Si O O O Si O Si Si O Si Si O O O O O O Si O O O O Si O O O O Si Si Si O O O Si Si Si O O O O O O O Si O O O Si O O Si Si O O Hf O O O Hf Hf O O O O Hf O O Hf O O Hf O Hf O O O Hf O O O O O Hf Hf O O O O O O O Hf O O O O O O O Hf Hf Hf Hf O O O O O Hf O O Hf Hf O O Hf Hf O O Hf Hf O Hf Hf O O Li O Li Li O U Li O O U O O O O U O U O O O O O", "tags": "0001110111010010110000111011001110100011000101001010110000100111100011111221121121211121112222111222211222222112111211222111222222121121121112211111111111111111111111", "positions_angstrom": [[0.65, 7.372, 8.625], [7.923, 1.244, 8.854], [8.606, 9.774, 5.84], [6.802, 1.802, 12.474], [2.165, 2.295, 10.602], [8.286, 6.15, 9.762], [7.054, 9.508, 6.283], [7.217, 6.291, 11.026], [8.465, 2.936, 9.289], [5.723, 6.947, 11.126], [3.577, 5.791, 7.216], [4.93, 9.785, 10.934], [9.646, 9.429, 8.148], [1.666, 3.479, 5.288], [9.123, 7.536, 10.092], [0.365, 2.667, 7.387], [0.698, 9.148, 10.367], [8.43, 3.373, 18.372], [6.63, 6.561, 7.018], [2.725, 1.775, 6.91], [2.504, 6.864, 6.616], [7.392, 6.573, 8.463], [3.076, 3.207, 11.55], [9.975, 2.338, 9.804], [3.204, 2.64, 19.219], [6.426, 0.661, 8.591], [5.456, 0.408, 9.897], [6.857, 0.328, 13.066], [10.016, 9.482, 6.58], [9.395, 3.806, 5.516], [1.605, 5.175, 14.239], [8.993, 4.732, 9.832], [4.655, 2.938, 11.283], [0.58, 0.2, 6.397], [5.632, 7.03, 12.742], [1.262, 1.297, 7.4], [8.175, 3.65, 7.829], [7.003, 2.709, 5.589], [7.126, 3.15, 10.278], [2.612, 4.712, 11.191], [0.353, 3.848, 6.24], [1.536, 0.612, 8.828], [5.041, 6.431, 7.307], [4.731, 5.92, 10.401], [3.737, 4.37, 6.47], [1.985, 8.703, 11.275], [5.783, 1.675, 5.899], [3.136, 2.977, 5.905], [4.479, 1.917, 18.536], [4.432, 2.27, 5.172], [5.604, 10.02, 12.41], [7.929, 3.869, 6.242], [3.124, 5.868, 10.211], [0.826, 1.501, 10.156], [6.676, 9.743, 7.856], [6.801, 7.912, 6.114], [5.627, 1.62, 7.533], [6.175, 0.134, 5.457], [2.474, 7.242, 10.769], [0.434, 5.36, 6.857], [0.163, 8.031, 6.163], [10.202, 8.438, 9.318], [0.414, 0.813, 11.62], [5.112, 4.321, 17.914], [3.304, 9.684, 11.108], [0.928, 6.899, 7.07], [2.892, 5.455, 8.647], [7.207, 5.324, 6.132], [6.245, 3.017, 11.59], [2.921, 4.215, 14.24], [2.789, 3.018, 13.146], [6.232, 0.422, 17.735], [1.378, 10.31, 19.618], [1.48, 0.169, 21.816], [10.224, 8.274, 23.826], [2.847, 1.408, 20.223], [6.43, 2.669, 18.277], [3.227, 1.586, 22.299], [3.583, 9.175, 16.633], [1.864, 3.252, 18.501], [6.728, 0.216, 23.77], [1.14, 0.852, 17.967], [10.225, 6.834, 22.302], [5.078, 6.943, 18.147], [6.603, 8.662, 16.13], [8.444, 4.947, 19.779], [4.975, 7.949, 22.012], [8.7, 4.783, 14.47], [10.124, 7.466, 18.339], [10.337, 3.85, 16.686], [4.976, 9.422, 23.4], [8.487, 5.42, 21.816], [3.226, 0.217, 23.772], [8.473, 7.946, 22.014], [5.123, 5.442, 19.688], [1.399, 6.052, 18.183], [4.383, 4.934, 14.176], [6.722, 8.275, 23.828], [4.976, 2.7, 22.008], [6.728, 5.465, 23.771], [4.976, 4.172, 23.399], [10.357, 2.45, 18.346], [3.225, 6.583, 20.046], [10.229, 5.466, 23.776], [3.226, 5.467, 23.774], [3.227, 8.276, 23.826], [8.487, 0.169, 21.816], [1.478, 5.419, 21.816], [10.228, 0.214, 23.774], [8.531, 10.283, 19.68], [9.377, 9.653, 15.196], [8.476, 2.698, 22.014], [10.199, 1.252, 20.119], [3.485, 4.012, 20.075], [10.322, 3.938, 19.844], [1.476, 7.947, 22.015], [6.806, 1.369, 20.101], [8.291, 4.546, 16.44], [3.225, 6.837, 22.301], [6.724, 6.836, 22.302], [1.476, 9.422, 23.401], [8.392, 10.274, 12.709], [3.451, 9.483, 19.458], [10.189, 6.47, 20.133], [4.981, 0.173, 21.815], [10.228, 3.025, 23.823], [8.477, 9.421, 23.401], [6.724, 3.026, 23.825], [1.479, 2.697, 22.012], [1.479, 4.171, 23.401], [1.558, 4.981, 19.81], [3.228, 3.025, 23.825], [10.404, 6.82, 16.33], [5.255, 0.044, 19.625], [6.725, 1.588, 22.3], [8.849, 0.859, 17.823], [6.954, 3.084, 16.391], [8.48, 4.171, 23.4], [1.206, 5.298, 16.184], [6.818, 6.488, 20.199], [4.708, 5.207, 16.151], [10.228, 1.584, 22.299], [4.977, 5.422, 21.814], [6.664, 0.312, 14.666], [1.845, 0.058, 16.378], [6.505, 4.26, 12.649], [6.945, 7.689, 18.686], [9.564, 7.728, 15.044], [6.704, 9.28, 19.838], [7.256, 5.874, 13.511], [5.015, 9.432, 15.275], [5.514, 8.369, 10.411], [8.24, 7.414, 13.81], [7.719, 10.113, 16.473], [8.536, 5.967, 18.038], [6.588, 4.002, 19.894], [1.34, 8.83, 12.761], [1.13, 0.481, 14.535], [3.246, 7.852, 18.014], [6.627, 5.708, 15.721], [10.358, 10.354, 13.349], [1.342, 8.684, 18.124], [8.544, 8.776, 18.051], [10.19, 9.167, 19.904], [3.141, 6.45, 16.366], [2.976, 3.85, 15.87]]}, "structure_after_r2SCAN": {"cell_angstrom": [10.5, 10.5, 29.0], "elements": "O O O O O Si Si O Si Si Si Si O O O O O O Si O O O Si O Si Si O Si Si O O O O O O Si O O O O Si O O O O Si Si Si O O O Si Si Si O O O O O O O Si O O O Si O O Si Si O O Hf O O O Hf Hf O O O O Hf O O Hf O O Hf O Hf O O O Hf O O O O O Hf Hf O O O O O O O Hf O O O O O O O Hf Hf Hf Hf O O O O O Hf O O Hf Hf O O Hf Hf O O Hf Hf O Hf Hf O O Li O Li Li O U Li O O U O O O O U O U O O O O O", "tags": "0001110111010010110000111011001110100011000101001010110000100111100011111221121121211121112222111222211222222112111211222111222222121121121112211111111111111111111111", "positions_angstrom": [[0.65, 7.372, 8.625], [7.923, 1.244, 8.854], [8.606, 9.774, 5.84], [6.786, 1.803, 12.398], [2.136, 2.397, 10.421], [8.29, 6.147, 9.752], [7.054, 9.508, 6.283], [7.216, 6.299, 11.033], [8.458, 2.92, 9.266], [5.72, 6.95, 11.111], [3.577, 5.791, 7.216], [4.936, 9.78, 10.922], [9.646, 9.429, 8.148], [1.666, 3.479, 5.288], [9.118, 7.532, 10.09], [0.365, 2.667, 7.387], [0.67, 9.133, 10.408], [8.216, 2.862, 18.135], [6.63, 6.561, 7.018], [2.725, 1.775, 6.91], [2.504, 6.864, 6.616], [7.392, 6.573, 8.463], [3.072, 3.188, 11.425], [9.949, 2.322, 9.818], [2.986, 2.162, 18.957], [6.426, 0.661, 8.591], [5.464, 0.409, 9.904], [6.969, 0.307, 12.88], [10.016, 9.482, 6.58], [9.395, 3.806, 5.516], [1.398, 4.905, 14.063], [8.997, 4.734, 9.84], [4.633, 2.882, 11.141], [0.58, 0.2, 6.397], [5.612, 7.035, 12.74], [1.262, 1.297, 7.4], [8.175, 3.65, 7.829], [7.003, 2.709, 5.589], [7.111, 3.174, 10.228], [2.652, 4.733, 11.221], [0.353, 3.848, 6.24], [1.536, 0.612, 8.828], [5.041, 6.431, 7.307], [4.748, 5.916, 10.383], [3.737, 4.37, 6.47], [2.002, 8.691, 11.256], [5.783, 1.675, 5.899], [3.136, 2.977, 5.905], [4.256, 1.423, 18.272], [4.432, 2.27, 5.172], [5.643, 10.0, 12.397], [7.929, 3.869, 6.242], [3.141, 5.866, 10.198], [0.824, 1.525, 10.1], [6.676, 9.743, 7.856], [6.801, 7.912, 6.114], [5.627, 1.62, 7.533], [6.175, 0.134, 5.457], [2.501, 7.247, 10.747], [0.434, 5.36, 6.857], [0.163, 8.031, 6.163], [10.194, 8.434, 9.313], [0.543, 0.843, 11.607], [4.868, 3.836, 17.682], [3.313, 9.688, 11.118], [0.928, 6.899, 7.07], [2.892, 5.455, 8.647], [7.207, 5.324, 6.132], [6.2, 2.997, 11.499], [2.792, 4.054, 14.068], [2.775, 2.848, 12.991], [6.132, -0.015, 17.507], [1.115, 9.85, 19.379], [1.253, -0.321, 21.56], [9.997, 7.784, 23.57], [2.623, 0.929, 19.96], [6.209, 2.197, 17.982], [3.0, 1.096, 22.044], [3.398, 8.771, 16.462], [1.656, 2.803, 18.24], [6.502, -0.274, 23.515], [0.966, 0.4, 17.739], [9.998, 6.344, 22.047], [4.865, 6.42, 17.804], [6.393, 8.424, 15.563], [8.228, 4.442, 19.544], [4.749, 7.459, 21.757], [8.586, 4.527, 14.308], [9.875, 7.014, 18.104], [10.127, 3.398, 16.453], [4.75, 8.932, 23.145], [8.26, 4.931, 21.561], [2.999, -0.273, 23.517], [8.246, 7.457, 21.759], [4.91, 4.945, 19.442], [1.184, 5.624, 17.971], [4.186, 4.89, 14.054], [6.496, 7.785, 23.573], [4.749, 2.21, 21.753], [6.501, 4.975, 23.516], [4.75, 3.682, 23.144], [10.157, 1.987, 18.09], [3.027, 6.103, 19.783], [10.002, 4.976, 23.52], [3.0, 4.977, 23.518], [3.0, 7.787, 23.571], [8.26, -0.321, 21.561], [1.252, 4.929, 21.561], [10.002, -0.275, 23.518], [8.237, 9.837, 19.413], [9.508, 9.396, 14.879], [8.25, 2.208, 21.758], [9.968, 0.775, 19.856], [3.271, 3.515, 19.84], [10.112, 3.459, 19.592], [1.249, 7.457, 21.76], [6.597, 0.885, 19.864], [8.098, 4.128, 16.214], [2.998, 6.347, 22.046], [6.497, 6.346, 22.047], [1.25, 8.932, 23.146], [8.445, 10.26, 12.392], [3.235, 8.985, 19.249], [9.974, 5.994, 19.892], [4.754, -0.317, 21.56], [10.001, 2.535, 23.568], [8.25, 8.931, 23.146], [6.498, 2.536, 23.57], [1.252, 2.208, 21.756], [1.252, 3.681, 23.145], [1.338, 4.502, 19.57], [3.002, 2.535, 23.57], [10.222, 6.434, 16.112], [5.028, -0.411, 19.364], [6.499, 1.098, 22.045], [8.724, 0.37, 17.504], [6.723, 2.722, 16.135], [8.253, 3.681, 23.145], [0.978, 4.867, 15.994], [6.585, 6.003, 19.932], [4.567, 4.947, 16.036], [10.001, 1.094, 22.044], [4.751, 4.932, 21.559], [7.057, 0.318, 14.507], [1.831, -0.247, 16.171], [6.367, 4.244, 12.562], [6.664, 7.213, 18.445], [10.025, 7.381, 14.565], [6.448, 8.798, 19.584], [7.216, 5.785, 13.447], [4.605, 8.666, 14.912], [5.516, 8.368, 10.399], [8.372, 7.203, 13.7], [7.641, 9.681, 16.158], [8.354, 5.49, 17.825], [6.369, 3.506, 19.634], [1.386, 8.775, 12.772], [1.082, 0.499, 14.46], [2.998, 7.406, 17.816], [6.515, 5.405, 15.579], [10.377, 10.312, 13.222], [1.106, 8.236, 17.939], [8.232, 8.302, 17.718], [9.883, 8.702, 19.598], [2.885, 6.148, 16.175], [2.824, 3.603, 15.676]]}, "run_times": ["melt and quench of 2 cells with the learned potential PET-MAD, 64 runs (166 atoms): 2,204 to 5,526 s each on 4 vCPUs (AMD EPYC, Intel Xeon).", "r²SCAN relaxation, 127 runs (166 atoms): 460 to 5,782 s each on 16 vCPUs (AMD EPYC, Intel Xeon).", "HSE06 single point, 4 runs (166 atoms): 668 to 1,312 s each on 16 vCPUs (AMD EPYC, Intel Xeon)."]}